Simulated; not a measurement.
{"material": "amorphous W₆₇B₃₃", "nominal_atomic_percent": {"B": 33.0, "W": 67.0}, "how_its_cells_were_made": "The learned potential PET-MAD-S 1.6 cooled 6 melts of about 100 atoms (starting temperature 4500 K) at 120 K/ps, with its pressure corrected to DFT's, to 45% of their starting temperature, and then to 300 K in a few ps. VASP, in r²SCAN at one k-point, without spin, then relaxed each glass's atoms and volume at 0 K. So fast a quench leaves more disorder than a real glass has, and the composition may really crystallise or unmix.", "cell": "Number 2 of 6. One cell's values scatter about the glass's.", "atoms_in_the_cell": {"B": 34, "W": 69}, "structure": {"method": "A learned potential's quench, relaxed in r²SCAN by VASP.", "cubic_cell_side_angstrom": 10.994, "positions_angstrom": {"B": [[10.99, 0.65, 5.54], [9.32, 1.24, 10.99], [4.56, 1.69, 2.96], [5.2, 8.99, 1.51], [3.68, 8.49, 9.9], [1.99, 2.36, 1.76], [10.21, 5.45, 10.85], [1.84, 10.25, 0.22], [5.85, 10.18, 6.43], [6.95, 8.98, 3.87], [6.48, 10.54, 10.05], [10.06, 6.45, 3.84], [9.54, 10.26, 5.7], [8.31, 1.95, 4.07], [0.92, 8.47, 0.19], [4.96, 1.27, 1.22], [6.86, 5.5, 6.6], [1.9, 5.92, 8.55], [9.44, 4.57, 1.14], [1.61, 9.14, 7.05], [9.86, 3.83, 6.41], [7.52, 3.93, 1.2], [2.77, 2.32, 5.39], [1.58, 2.93, 8.66], [6.89, 2.72, 9.25], [1.14, 7.26, 1.55], [1.53, 1.15, 8.27], [7.72, 0.93, 2.8], [9.79, 8.87, 8.67], [0.44, 2.88, 2.42], [4.35, 4.41, 3.21], [6.5, 9.65, 0.56], [5.47, 9.59, 4.67], [4.47, 10.94, 7.31]], "W": [[8.9, 5.9, 5.82], [3.88, 8.92, 6.21], [10.24, 3.13, 4.3], [3.06, 5.72, 1.6], [8.05, 9.75, 7.47], [7.97, 8.76, 10.08], [3.54, 2.03, 7.58], [1.03, 7.39, 3.72], [10.6, 1.88, 9.17], [5.44, 4.04, 7.8], [10.24, 8.04, 6.59], [6.91, 7.97, 5.87], [8.49, 5.21, 3.0], [5.87, 4.52, 10.31], [5.42, 9.02, 8.46], [9.47, 6.69, 9.07], [3.27, 6.17, 4.41], [0.45, 5.23, 5.32], [3.01, 8.42, 1.28], [8.18, 3.97, 7.91], [1.88, 6.99, 6.59], [4.67, 3.49, 5.27], [7.42, 10.89, 4.95], [3.96, 3.2, 1.23], [2.74, 10.25, 8.74], [3.11, 9.59, 3.81], [0.29, 0.99, 1.13], [6.41, 2.85, 2.97], [1.26, 6.2, 10.65], [9.85, 0.32, 3.65], [0.66, 9.57, 4.99], [5.87, 5.37, 1.81], [7.96, 6.04, 0.19], [4.45, 10.29, 10.93], [5.86, 10.73, 2.6], [4.78, 6.42, 6.54], [6.25, 5.6, 4.41], [1.44, 1.21, 3.84], [3.04, 0.37, 1.96], [2.23, 0.19, 6.25], [5.04, 7.79, 3.31], [9.17, 2.48, 1.94], [9.93, 7.6, 1.3], [0.06, 4.76, 8.16], [4.54, 0.7, 4.98], [2.33, 1.44, 10.37], [5.07, 1.57, 9.65], [6.36, 1.4, 7.12], [8.13, 0.83, 9.11], [0.26, 5.19, 2.3], [7.0, 1.71, 0.49], [10.83, 10.64, 7.64], [3.96, 6.48, 8.96], [0.62, 3.59, 0.18], [10.57, 10.15, 10.35], [9.21, 8.6, 3.84], [2.7, 4.46, 6.94], [8.86, 3.51, 10.31], [0.57, 9.6, 2.19], [2.2, 3.77, 3.73], [0.77, 2.53, 6.54], [0.93, 8.09, 8.88], [7.33, 8.04, 1.93], [9.09, 1.54, 6.4], [6.85, 6.59, 8.55], [7.48, 3.53, 5.41], [8.69, 10.45, 1.3], [3.15, 4.1, 9.75], [5.36, 7.42, 0.04]]}}, "density": {"method": "The volume that VASP's r²SCAN gave after the learned potential's quench.", "known_error": "Against 31 measured amorphous metals it was 3% high on average, and its root-mean-square error in a change was 9%.", "g_per_cm3": 16.3}, "resistivity": {"method": "Calculated by the Kubo–Greenwood formula, in r²SCAN without spin, by our plane-wave PAW DFT code, at 500 eV on a shifted 3×3×3 mesh. The formula's delta function is broadened to a half-width of 0.1 eV at 1/e of its height. The conductivity is averaged over the axes. The structure is VASP's relaxed one, with no thermal motion, so the temperature enters only by the Fermi function. Spin–orbit coupling, localisation beyond the cell, and a real sample's impurities, voids and surfaces are left out.", "known_error": "It narrowly missed our bar on 93 measured amorphous metals with under 40% of Mn, Fe and Co. It was about 10% low on average, and the root-mean-square error of the logarithm was 26% (32% among films), against 53% for one constant. By a split made afterwards, the 71 that are based on transition metals give 21% against 28%, with 83% of clearly different pairs in the right order, where our bar is 85%. All ten that measure over 300 µΩ cm came out at 0.4 to 0.7 of that. Only one of the 93 held nitrogen, and none was a boride or phosphide of an early transition metal.", "cautions": ["Some of these results are doubtful; see the notes after them."], "at_300_k_microohm_cm": 179.0, "at_other_broadenings_microohm_cm": {"0.05 eV": 184.0, "0.2 eV": 167.0, "0.4 eV": 155.0}, "notes_on_the_results": {"cautions": ["In this cell, the program found no broadening at which the conductivity is level at 300 K.", "Among the checked alloys that were calculated at 100 to 200 µΩ cm, one constant did as well as this method (22%), so a small difference from another such alloy may not be real."]}}, "density_of_states": {"method": "Our sums over the same levels, in r²SCAN without spin, by our plane-wave PAW DFT code, each broadened by exp(−x²/s²) with s = 0.15 eV, and counting both spins.", "known_error": "It wasn't checked against measurements. A measured Sommerfeld coefficient is larger than the bare one, by the electrons' coupling to vibrations and spins.", "at_the_fermi_level_per_ev_and_atom": 0.42}, "run_times": ["r²SCAN ground state and Kubo–Greenwood sums in our DFT code (103 atoms): 161 s on 16 vCPUs (AMD EPYC)."]}